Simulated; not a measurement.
{"formula": "Sr2Pt6GeAs", "space_group": "C2/m", "property": "orbital make-up of the electronic states", "method": {"name": "r²SCAN, with Löwdin's projections of the states", "program": "our DFT code", "known_error": "In our tests on 61 crystals, our DFT code and VASP agreed within 0.05 eV on a centre and 1 point on a share nine times in ten, but another choice of orbitals often changes a share by 10 to 60% of itself, and typically moves a centre by 0.1 eV, or by 0.3 for an early metal's d and 0.7 for a metal's p."}, "notes": ["Our DFT code projects the states on free atoms' orbitals, made orthogonal by Löwdin's method, and our own script averages over energy, so counts and shares are approximate.", "A shell's centre is the mean energy of the middle 80% of its filled states, over all its element's atoms, and its marks are the means around their 10% and 90% points. Its count includes its share of the bonds, so a formally empty shell has one too.", "Energies are from the Fermi level, and states are counted down to −12 eV, or −17 for Ge 4s, Ge 4p, As 4s and As 4p. A shell may have gaps between its marks, so its centre is a mean and needn't be a level. Weight in a distant band can pull a mark far out, and the centre too.", "Densities of states are of both spins, and are converged to about 5%, except beside narrow peaks and in dips. Those at the Fermi level are averaged over about 0.1 eV, so beside a steep edge they take in its tail.", "The rest of the states lies in shells that aren't named, such as most elements' outer s, or in no orbital, as between the atoms. Most metals' empty p shells aren't projected on, so their neighbours' counts and shares take in part of that weight.", "The empty d shell of Sr is projected on for the shares, and not for the counts.", "The d shell of Sr is wide enough to take in part of the neighbours' states, so its weight at the Fermi level can be too high.", "These states are calculated without spin–orbit coupling, which would split Pt 5d."], "values": {"filled_shells": {"Pt 5d": {"electrons_per_atom": 9.1, "centre_eV": -3.22, "lower_mark_eV": -5.4, "upper_mark_eV": -1.5}, "Ge 4s": {"electrons_per_atom": 1.4, "centre_eV": -9.9, "lower_mark_eV": -10.7, "upper_mark_eV": -4.5}, "Ge 4p": {"electrons_per_atom": 3.0, "centre_eV": -4.16, "lower_mark_eV": -7.1, "upper_mark_eV": -1.1}, "As 4s": {"electrons_per_atom": 1.6, "centre_eV": -12.61, "lower_mark_eV": -13.2, "upper_mark_eV": -6.0}, "As 4p": {"electrons_per_atom": 3.7, "centre_eV": -4.93, "lower_mark_eV": -7.7, "upper_mark_eV": -1.2}}, "states_at_the_fermi_level_per_eV_per_atom": 0.33, "mean_states_per_eV_per_atom_in_ranges_from_the_fermi_level": {"−1.5 to 0 eV": 0.5, "−0.3 to 0 eV": 0.35, "0 to 0.3 eV": 0.33, "0 to 1.5 eV": 0.36}, "shares_at_the_fermi_level_percent": {"Pt 5d": 47, "As 4p": 11, "Ge 4p": 10, "Sr 4d": 9, "As 4s": 1, "the rest": 21}, "states_at_the_fermi_level_per_eV_per_atom_of_its_element": {"Sr 4d": 0.15, "Pt 5d": 0.25, "Ge 4s": 0.014, "Ge 4p": 0.33, "As 4s": 0.04, "As 4p": 0.37}}, "structure": {"cell": {"a": 12.235, "b": 5.598, "c": 8.181, "beta": 131.55}, "sites": [["Sr", "4i", 0.2538, 0, 0.8013], ["Pt", "4i", 0.2487, 0, 0.3678], ["Pt", "8j", 0.0247, 0.2473, 0.2772], ["Ge", "2a", 0, 0, 0], ["As", "2d", 0, 0.5, 0.5]], "relaxed_in": "r²SCAN", "starting_structure": "a calculated one from the Alexandria database"}, "ground_state": {"method": "r²SCAN", "program": "our DFT code", "energy_above_hull_meV_per_atom": 86, "magnetic_order": "none"}, "notes_on_the_results": {"notes": ["Within 1.5 eV of the Fermi level the density of states, per eV and atom and averaged over about 0.1 eV, is highest (1.16) at the lower end of that range. Within 1.5 eV of the Fermi level it is lowest (0.25) at −0.50 eV."]}, "run_times": {"this_property": ["Our DFT code, r²SCAN single point with density of states, 2 runs (10 atoms, 8×8×8 k-mesh, 14×14×14 k-mesh for the density of states): 54 to 73 s each on 16 vCPUs (AMD EPYC).", "Of these, the runs added for the analysis of the shells (methods run: r²SCAN) used 14 vCPU-minutes.", "Of these, the runs added for the analysis of the Fermi level (methods run: r²SCAN) used 19 vCPU-minutes.", "A calculation may also rest on runs that weren't added for it."]}}